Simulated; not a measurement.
{"formula": "RbAgSnCl6", "space_group": "P-31c", "property": "Bader charges", "method": {"name": "r²SCAN+rVV10, with Bader's analysis of the density", "program": "our DFT code", "known_error": "In our tests on over 100 crystals, our DFT code's and VASP's mean charges of an element differed by 0.01 e in the median, and by about 0.3 e at most, in perchlorates, where our DFT code's match a calculation with all the electrons."}, "notes": ["A Bader charge is not an oxidation state: in a salt it's usually smaller, and in an alloy it also counts how the atoms share the space.", "Our own script averages the atoms' charges, and gives any maximum of the density on a bond between two like atoms of a non-metal or metalloid to those atoms.", "The values leave out spin–orbit coupling.", "The remaining notes are on the crystal's structure and ground state.", "r²SCAN+rVV10 puts Cu's and Ag's filled d levels too high, so such a compound's gap is typically 1 to 2 eV too narrow, and can close."], "structure": {"cell": {"a": 6.805, "c": 13.794}, "sites": [["Rb", "2b", 0, 0, 0], ["Ag", "2c", "1/3", "2/3", 0.25], ["Sn", "2d", "2/3", "1/3", 0.25], ["Cl", "12i", 0.0312, 0.3837, 0.6464]], "relaxed_in": "r²SCAN+rVV10", "starting_structure": "a calculated one from the Alexandria database"}, "values": {"mean_charges_e": {"Rb": 0.89, "Ag": 0.64, "Sn": 2.15, "Cl": -0.61}, "mean_basin_volumes_Å3": {"Rb": 28.8, "Ag": 19.8, "Sn": 12.5, "Cl": 32.8}}, "ground_state": {"method": "r²SCAN+rVV10", "program": "our DFT code", "energy_above_hull_meV_per_atom": 50, "magnetic_order": "none"}, "notes_on_the_results": {"notes": ["The basins leave out 7% of the cell, where the density is under 0.001 electrons per bohr³."]}, "run_times": {"this_property": ["Our DFT code, r²SCAN+rVV10 single point with Bader charges (18 atoms, 75 k-points): 78 s on 4 vCPUs (Intel Xeon)."]}}